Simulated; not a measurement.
{"material": "amorphous In₃₆Sn₃₅Si₂₉ oxide", "family": "amorphous oxide semiconductors", "design": {"base": "In", "second": "Sn", "second_percent": 35, "third": "Si", "third_percent": 29, "fourth": null, "fourth_percent": 0}, "nominal_atomic_percent": {"In": 12.77, "O": 64.54, "Si": 10.28, "Sn": 12.41}, "method": "One cell of this glass, which learned potentials quenched from the melt and DFT then relaxed. One cell's values scatter about the glass's. Springs kept the hot anions from pairing. So fast a quench leaves more disorder than a real glass has, and the composition may really crystallise or unmix. VASP then calculated the cells in r²SCAN+rVV10 at one k-point, without spin. A cell counts as relaxed if no force is over 0.15 eV/Å. A learned potential proposes how the ions follow a strain or a field, and directions in which it slides are pinned. That can leave one cell's modulus a fifth too high. The moduli are Voigt's averages, an upper bound. Neighbours are counted within 1.32 times the cation's usual distance to its three nearest anions, and their means are over the cations. The mean bond length averages each kind of bond's median. The formation energy is from the elements' crystals and molecules, whose runs had their own cutoff and k-meshes, with no correction. The electrons' responses are plain r²SCAN's. ε∞ is from our DFT code, by perturbation theory on a 3×3×3 mesh, with the cells as VASP had relaxed them. The ions' part of κ is VASP's, with Born charges from a finite field at one k-point. The spectrum is VASP's, of independent electrons on a 3×3×3 mesh, with the empty bands raised by HSE06's shift. Tauc's line is fitted where α is 30,000 to 200,000 per cm, and no gap is given where it ends well below the cells' lowest transitions. The index is at 633 nm, from our DFT code's ε∞, with that spectrum's dispersion.", "check_against_measurements": {"summary": "Against measurements on dense films and bulk glasses of oxides and oxynitrides, this method's mean error, and its root-mean-square error in a change, were: density 1% low and 5% (45 cases); Young's modulus 18% low and 21% (29 cases); index 1% high and 3% (34 cases); dielectric constant κ 3% low and 37% (76 cases); Tauc gap 13% low and 23% (31 cases, and 1 with no value). Over amorphous materials of all sorts, they were 1% high and 2% for 50 bond lengths, and 1% high and 13% for 53 coordination numbers. No formation energy or thermal conductivity was compared. Those cases had ε∞ from VASP's finite field at one k-point, so the index and κ with our DFT code's ε∞ haven't been compared with measurements.", "properties": {"density": {"bar": "met", "least_change_taken_as_resolved": "12%"}, "Young's modulus": {"bar": "missed, with an error in a change of 21% (23% among films), against a bar of 11% and 64% for predicting no change", "least_change_taken_as_resolved": "26%"}, "refractive index": {"bar": "missed, with an error in a change of 4.1% among films, against a bar of 3.5% and 19% for predicting no change", "least_change_taken_as_resolved": "7%"}, "dielectric constant κ": {"bar": "missed, with an error in a change of 37% (45% among films), against a bar of 15% and 90% for predicting no change", "least_change_taken_as_resolved": "57%"}, "mean bond length": {"bar": "missed, with an error in a change of 2.7% among films, against a bar of 2% and 22% for predicting no change", "least_change_taken_as_resolved": "4%"}, "mean coordination number": {"bar": "missed, with an error in a change of 13% (15% among films), against a bar of 10% and 69% for predicting no change", "least_change_taken_as_resolved": "17%"}}}, "atoms_in_the_cell": {"In": 12, "O": 64, "Si": 10, "Sn": 13}, "density_g_per_cm3": 5.494, "youngs_modulus_gpa": 99.905, "mean_coordination": 5.229, "mean_bond_length_angstrom": 1.996, "formation_energy_ev_per_atom": -2.098, "static_dielectric_constant": 11.689, "refractive_index": 1.948, "bulk_modulus_gpa": 90.971, "shear_modulus_gpa": 37.93, "electronic_dielectric_constant": 3.659, "hse06_gap_between_levels_at_gamma_ev": 2.848, "failures": [], "structure_from_the_learned_potential": {"cubic_cell_side_angstrom": 10.85, "positions_angstrom": {"In": [[2.072, 6.72, 8.559], [3.53, 9.351, 7.487], [1.648, 9.579, 10.387], [3.686, 8.716, 1.923], [7.876, 7.07, 1.246], [6.325, 3.931, 6.183], [7.901, 4.942, 9.417], [0.395, 7.712, 2.57], [9.48, 5.113, 6.417], [10.333, 8.27, 6.458], [9.639, 10.454, 1.118], [2.563, 4.062, 6.252]], "O": [[7.358, 0.055, 3.566], [0.158, 10.137, 5.988], [4.127, 4.653, 2.133], [9.962, 4.459, 8.33], [7.967, 9.079, 1.708], [2.42, 7.796, 6.697], [8.41, 4.243, 4.991], [6.825, 10.504, 6.094], [5.533, 2.063, 1.718], [0.792, 1.309, 2.79], [9.675, 6.404, 2.031], [6.384, 5.893, 1.975], [7.721, 3.278, 2.805], [5.81, 6.122, 9.593], [8.861, 8.606, 8.058], [0.952, 0.377, 0.505], [4.405, 3.211, 6.662], [2.04, 2.839, 0.891], [1.33, 1.411, 5.216], [1.888, 6.295, 2.939], [7.003, 8.314, 4.03], [6.322, 8.69, 9.64], [3.251, 0.931, 2.021], [4.995, 0.912, 4.517], [4.661, 7.326, 0.557], [0.08, 7.366, 8.487], [8.526, 2.604, 9.289], [6.301, 2.158, 7.973], [3.761, 7.857, 9.018], [8.708, 7.098, 5.756], [2.172, 4.791, 8.19], [6.317, 8.033, 6.719], [7.229, 2.08, 5.192], [2.283, 2.309, 7.83], [10.439, 9.624, 2.881], [7.529, 4.984, 7.436], [1.615, 10.039, 8.427], [5.38, 3.783, 4.228], [5.482, 9.805, 2.141], [3.182, 4.881, 10.644], [8.066, 0.135, 8.587], [5.089, 10.522, 8.259], [2.504, 3.345, 3.614], [3.149, 0.288, 6.579], [6.377, 6.022, 5.112], [3.494, 5.611, 5.208], [0.55, 4.289, 5.604], [3.722, 9.96, 0.075], [1.795, 8.223, 1.036], [10.214, 9.041, 10.471], [8.906, 4.378, 0.524], [0.442, 7.404, 4.811], [8.702, 6.88, 10.124], [0.651, 5.349, 0.442], [0.367, 2.744, 9.834], [3.865, 1.916, 9.796], [10.349, 1.819, 7.512], [6.622, 1.167, 10.469], [6.476, 3.888, 10.677], [9.642, 1.981, 4.246], [2.266, 9.205, 3.749], [9.057, 1.459, 1.011], [4.232, 7.517, 3.6], [0.067, 4.096, 2.499]], "Si": [[8.311, 2.857, 4.21], [6.552, 0.618, 4.889], [7.109, 7.428, 5.441], [9.639, 7.998, 9.359], [7.344, 1.48, 9.001], [5.164, 7.622, 9.871], [6.888, 9.505, 2.894], [10.09, 2.867, 8.709], [1.744, 1.358, 1.489], [10.178, 4.978, 1.314]], "Sn": [[5.049, 5.684, 3.686], [4.314, 2.352, 3.327], [0.849, 10.572, 4.138], [7.523, 2.628, 1.006], [1.143, 0.735, 7.15], [5.105, 5.222, 0.443], [0.509, 2.931, 4.115], [4.778, 0.714, 0.424], [2.475, 7.274, 4.72], [2.257, 3.321, 9.648], [4.335, 1.527, 7.758], [2.112, 4.718, 1.757], [6.928, 9.548, 7.873]]}}, "structure_relaxed_by_dft": {"cubic_cell_side_angstrom": 10.85, "positions_angstrom": {"In": [[2.077, 6.715, 8.516], [3.543, 9.35, 7.485], [1.654, 9.562, 10.384], [3.688, 8.731, 1.933], [7.857, 7.079, 1.228], [6.323, 3.929, 6.18], [7.891, 4.946, 9.412], [0.37, 7.699, 2.576], [9.478, 5.12, 6.414], [10.334, 8.284, 6.456], [9.658, 10.454, 1.121], [2.565, 4.046, 6.238]], "O": [[7.353, 0.056, 3.58], [0.154, 10.151, 5.981], [4.116, 4.649, 2.138], [9.96, 4.463, 8.323], [7.984, 9.083, 1.716], [2.429, 7.802, 6.681], [8.416, 4.245, 4.985], [6.784, 10.511, 6.111], [5.525, 2.069, 1.706], [0.786, 1.306, 2.787], [9.654, 6.405, 2.025], [6.379, 5.891, 1.974], [7.713, 3.255, 2.806], [5.815, 6.123, 9.602], [8.86, 8.608, 8.057], [0.951, 0.373, 0.489], [4.407, 3.208, 6.661], [2.038, 2.839, 0.891], [1.347, 1.423, 5.219], [1.879, 6.292, 2.941], [7.002, 8.314, 4.034], [6.326, 8.69, 9.655], [3.244, 0.918, 2.02], [4.98, 0.928, 4.517], [4.645, 7.323, 0.562], [0.083, 7.367, 8.47], [8.531, 2.609, 9.288], [6.308, 2.162, 7.97], [3.758, 7.85, 9.013], [8.71, 7.104, 5.756], [2.184, 4.782, 8.176], [6.317, 8.032, 6.731], [7.223, 2.08, 5.203], [2.289, 2.298, 7.84], [10.447, 9.628, 2.893], [7.529, 4.981, 7.431], [1.625, 10.03, 8.422], [5.377, 3.783, 4.226], [5.494, 9.803, 2.132], [3.188, 4.872, 10.638], [8.079, 0.137, 8.582], [5.088, 10.523, 8.286], [2.495, 3.342, 3.609], [3.162, 0.285, 6.574], [6.368, 6.023, 5.122], [3.482, 5.609, 5.202], [0.547, 4.288, 5.605], [3.731, 9.954, 0.061], [1.787, 8.259, 1.081], [10.221, 9.032, 10.469], [8.897, 4.374, 0.522], [0.441, 7.403, 4.816], [8.703, 6.873, 10.115], [0.652, 5.362, 0.452], [0.372, 2.759, 9.838], [3.876, 1.923, 9.799], [10.357, 1.811, 7.517], [6.628, 1.166, 10.465], [6.465, 3.884, 10.673], [9.642, 1.97, 4.264], [2.3, 9.227, 3.783], [9.059, 1.455, 1.0], [4.234, 7.518, 3.598], [0.058, 4.092, 2.498]], "Si": [[8.308, 2.849, 4.215], [6.534, 0.622, 4.896], [7.109, 7.428, 5.446], [9.643, 7.991, 9.353], [7.353, 1.482, 8.999], [5.158, 7.623, 9.877], [6.895, 9.505, 2.897], [10.094, 2.871, 8.707], [1.738, 1.353, 1.483], [10.168, 4.978, 1.312]], "Sn": [[5.047, 5.685, 3.689], [4.31, 2.361, 3.314], [0.867, 10.577, 4.138], [7.527, 2.63, 0.998], [1.153, 0.733, 7.149], [5.098, 5.216, 0.447], [0.502, 2.93, 4.117], [4.778, 0.713, 0.414], [2.478, 7.279, 4.709], [2.265, 3.321, 9.646], [4.345, 1.524, 7.757], [2.103, 4.71, 1.766], [6.928, 9.549, 7.887]]}}, "run_times": ["r²SCAN response to a field in our DFT code, 4 runs (96 to 101 atoms): 29 to 34 s each on one H100."]}